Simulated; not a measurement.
{"formula": "Ti2Pd2InAl", "space_group": "P-6m2", "property": "magnetic ground state among collinear orders", "method": {"name": "r²SCAN", "program": "dft", "known_error": "On metals with no moment on V to Ni or in an f shell in our tests, it told rightly whether a magnet has a net moment or is an antiferromagnet in 4 of 7, gave moments to 7 of 18 that have no magnetic order, and made weak magnets' moments several times too large. Its competing phases and elements may have used any of our builds. Put on one zero, their energies agreed within 0.13 meV per atom in nine of ten, but about one magnetic run in fifty ended in another state."}, "notes": ["The moments are spins alone, and a site's is that within a sphere whose radius is about 0.4 of its atom's shortest bond.", "A label such as Pd1 counts that element's sites, in the structure's order.", "r²SCAN can give a metal moments that are too large, or that the real one lacks, and can choose the wrong order."], "caution": "Some of these results are doubtful; see the notes after them.", "values": {"magnetic_order": "antiferromagnetic", "kind_of_order_is_decided_in_this_method": true, "net_moment_μB_per_formula_unit": 0.0, "site_moments_μB": {"Ti": [0.55, -0.55], "Pd1": [0.06, -0.06, 0.02, -0.02]}, "list_of_orders": [{"order": "the ground state's order (spins opposed in none of the Ti–Ti pairs at 2.64 Å, all at 2.95 Å and 1/3 at 4.52 Å)", "energy_meV_per_magnetic_atom": -15.7}, {"order": "spins opposed in none of the Ti–Ti pairs at 2.64 Å, all at 2.95 Å and 2/3 at 4.52 Å", "energy_meV_per_magnetic_atom": -14.2}, {"order": "spins opposed in none of the Ti–Ti pairs at 2.64 Å, all at 2.95 Å and none at 4.52 Å", "energy_meV_per_magnetic_atom": -9.9}, {"order": "parallel spins", "energy_meV_per_magnetic_atom": 0}, {"order": "spins opposed in all of the Ti–Ti pairs at 2.64 Å, none at 2.95 Å and 2/3 at 4.52 Å (0.3 μB on Ti)", "energy_meV_per_magnetic_atom": 33}]}, "structure": {"cell": {"a": 4.527, "c": 5.552}, "sites": [["Ti", "2g", 0, 0, 0.2381], ["Pd", "1c", "1/3", "2/3", 0], ["Pd", "1f", "2/3", "1/3", 0.5], ["In", "1d", "1/3", "2/3", 0.5], ["Al", "1e", "2/3", "1/3", 0]], "relaxed_in": "r²SCAN", "starting_structure": "a calculated one from the Open Quantum Materials Database"}, "ground_state": {"method": "r²SCAN", "program": "dft", "energy_above_hull_meV_per_atom": 31}, "notes_on_the_results": {"notes": ["By their coarse meshes of k-points, the list's energies can be several meV off.", "Spins are parallel out to 2.64 Å, and opposed in all of the Ti–Ti pairs at 2.91 Å.", "This is the lowest state found from ten collinear starts. The list's distances and energies, per Ti, are from rougher runs with fewer k-points, on the structure relaxed from parallel spins. With the two compared states relaxed and with the full k-points, this state lies 6.9 meV per Ti below parallel spins. The list leaves out further states, from +5.0 up."]}}